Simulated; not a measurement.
{"series": "Si2H6* → SiH3SiH2* + H* on NiSi₂(111)", "what_changes": "the layer that covers the face", "about": "These values are gathered from the members' own records, and the series may have further members that aren't given here. A pair of members is compared in the methods that have both. The methods disagree on it if two put it in opposite orders, each by more than any stated margin, and it's otherwise too close to tell if one is within that margin. Signs are counted likewise. A percentage is null where the mean size is within the margin. Agreement between methods doesn't show that they're right.", "quantities": [{"quantity": "the top above the free molecule, in eV", "methods_and_checks": ["Plane-wave PAW DFT. rev-vdW-DF2 made the structures and vibrations, from starts that learned potentials proposed, and r²SCAN+rVV10, optB88-vdW and RPBE are single points on those structures. optB88-vdW is close kin to rev-vdW-DF2, so their agreement shows little. RPBE has no dispersion, so it binds large fragments too weakly, to the slab and to each other. A star marks what is adsorbed. Energies are electronic, with no zero-point energy unless they say so. PET-MAD ran with D3 dispersion. A covered cell keeps its whole layer, and no barrier to getting through that is counted. Against 15 barriers of small molecules on Ru, Rh, Ir and NiAl, derived from measurements (three are those of functionals that match molecular beams, one of them RPBE), the mean absolute error was 0.41 eV (46% of the mean size) in rev-vdW-DF2, 0.50 (55%) in r²SCAN+rVV10, 0.35 (39%) in optB88-vdW and 0.16 (18%) in RPBE. On average rev-vdW-DF2 put the 7 from the gas 0.56 eV (77%) too low, the 5 splittings on the surface 0.29 eV (31%) too low and the 3 recombinations 0.28 eV (22%) too high. In rev-vdW-DF2, 29 differences between them of over 0.2 eV (0.87 on average) were 58% off, and 86% had the right sign. So rev-vdW-DF2 missed our pass mark (0.2 eV and 25%, with differences under 50% off and 85% right in sign). RPBE met it. Trends between faces are barely tested. No measured case had a halogen, a precursor or a large ligand, or was on Mo or a silicide. That check is of clean faces. Among spectators only two values were checked, water's binding among O on Ru and CO's barrier to burning among O on Rh (with 0.44 of a layer, against the measured 0.5), and the mean absolute error was 0.18 eV (20% of the mean size) in rev-vdW-DF2, 0.33 (37%) in r²SCAN+rVV10, 0.18 (21%) in optB88-vdW and 0.27 (30%) in RPBE. These are too few for a pass."], "members": [{"member": "none", "rev-vdW-DF2": 0.19, "r²SCAN+rVV10": 0.22, "optB88-vdW": 0.16, "RPBE": 0.87}, {"member": "PF3*, 2 in the cell, or 1.7 a nm²", "note": "Its own record lists doubts.", "rev-vdW-DF2": 0.12, "r²SCAN+rVV10": 0.17, "optB88-vdW": 0.07, "RPBE": 0.89}, {"member": "CH2CHCH2*, 6 in the cell, or 5.2 a nm²", "note": "Its own record lists doubts.", "rev-vdW-DF2": 1.19, "r²SCAN+rVV10": 1.11, "optB88-vdW": 1.1, "RPBE": 2.24}, {"member": "CO*, 9 in the cell, or 7.8 a nm²", "note": "On the lowest proposed path DFT couldn't converge this step's saddle, so the barrier is only an estimate, which may be too high or too low. Its own record lists doubts. ", "r²SCAN+rVV10": 0.15, "optB88-vdW": -0.06, "RPBE": 1.15}, {"member": "Cl*, 11 in the cell, or 9.5 a nm²", "note": "Its own record lists doubts. ", "rev-vdW-DF2": 1.3, "r²SCAN+rVV10": 1.38, "optB88-vdW": 1.27, "RPBE": 2.73}, {"member": "Ni*, 18 in the cell, or 15.6 a nm²", "note": "Its own record lists doubts.", "rev-vdW-DF2": -2.15, "r²SCAN+rVV10": -2.84, "optB88-vdW": -1.56, "RPBE": -0.92}, {"member": "Si*, 18 in the cell, or 15.6 a nm²", "note": "Its own record lists doubts.", "rev-vdW-DF2": 0.39, "r²SCAN+rVV10": 0.43, "optB88-vdW": 0.4, "RPBE": 1.1}]}]}